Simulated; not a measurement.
{"formula": "CaMg2Rh2", "space_group": "P4/mbm", "property": "plasma frequency and Fermi velocity", "method": {"name": "r²SCAN", "program": "The DFT code and BoltzTraP2 26.3.1", "known_error": "In our tests on 28 metals, its plasma frequencies missed the measured ones by 13% in the median and were mostly too high, most of all in the magnets Fe and FeSn, at 1.7 and 2.6 times the measured."}, "notes": ["BoltzTraP2 interpolated the bands from 128 irreducible k-points. The sums over the Fermi surface are at 300 K, without spin–orbit coupling. The plasma frequency is Drude's, unscreened. All electrons are taken to have one mean free path λ, which isn't calculated. Correlations that make electrons heavier are left out."], "values": {"plasma_frequency_eV": 3.57, "rms_fermi_velocity_1e5_m_per_s": 5.6, "resistivity_times_mean_free_path_1e-16_ohm_m2": 22.7, "lowest_plasma_frequency_eV": 2.94, "highest_plasma_frequency_eV": 4.57, "resistivity_times_mean_free_path_along_best_axis_1e-16_ohm_m2": 13.5, "resistivity_times_mean_free_path_along_worst_axis_1e-16_ohm_m2": 34.6}, "structure": {"cell": {"a": 7.573, "c": 3.118}, "sites": [["Ca", "2a", 0, 0, 0], ["Mg", "4h", 0.1386, 0.6386, 0.5], ["Rh", "4g", 0.3457, 0.8457, 0]], "relaxed_in": "r²SCAN", "starting_structure": "a calculated one from the Open Quantum Materials Database"}, "ground_state": {"method": "r²SCAN", "program": "dft", "energy_above_hull_meV_per_atom": 41, "magnetic_order": "none"}, "notes_on_the_results": {"notes": ["The plasma frequency is 2.94 eV in the ab plane and 4.57 along c, with a root mean square of 3.57. On their own k-mesh, these sums have 0.28 states per eV and atom at the Fermi level.", "The resistivity times λ is 34.6 × 10⁻¹⁶ Ω m² in the ab plane and 13.5 along c, with a harmonic mean of 22.7."]}, "run_times": {"this_property": ["r²SCAN single point with band energies (10 atoms, 252 k-points, bands at 54 k-points): 21 s on 4 vCPUs (AMD EPYC).", "r²SCAN single point with band energies, 2 runs (10 atoms, 252 k-points): 10 s (bands at 128 k-points) and 11 s (bands at 320 k-points) on 16 vCPUs (AMD EPYC).", "BoltzTraP2, band interpolation and Boltzmann transport, 2 runs (10 atoms, 8 bands): 5 s (54 irreducible k-points) and 5 s (128 irreducible k-points) on 4 vCPUs (AMD EPYC).", "Together these used 7.7 vCPU-minutes."]}}